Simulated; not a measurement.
{"reaction": "Ru(thd)3 → Ru(thd)2 + thd", "what": "Loss of thd from tris(2,2,6,6-tetramethyl-3,5-heptanedionato)ruthenium as a radical, in the gas", "ligands": {"thd": "2,2,6,6-tetramethyl-3,5-heptanedionato"}, "about": "Each species is calculated as one uncharged molecule in vacuum, in its lowest form found, whatever its form in a real solid, liquid or vapour. Molecules are chosen to fill series, and some have never been made.", "series": ["Loss of thd from M(thd)3 as a radical, in the gas", "Loss of X from RuX3 as a radical, in the gas"], "method": {"program": "The DFT code, in Gaussian basis sets, with all electrons and scalar relativity (X2C).", "structures": "Shapes, conformers and spins were searched with the learned potential OrbMol-v2. The lowest few of each spin were then relaxed in PBE0-D3(BJ), which also gave the harmonic vibrations. That used x2c-TZVPPall on C and H, and the energies' basis on other atoms.", "energies": "Single points on those structures, each with a search for lower electronic states, in x2c-TZVPPall (quadruple zeta from K on) with added diffuse functions, and with no counterpoise correction. Open shells are unrestricted, and so is a singlet where that lowers it. Each species has the spin that is lowest in ωB97M-V, which is the main method. ωB97M(2) is a double hybrid. Its second-order term can fail badly for a partly filled d shell, above all in the first row.", "thermal_terms": "An ideal gas at 1 bar, of rigid rotors with PBE0-D3(BJ)'s unscaled harmonic vibrations. The entropy of modes under about 100 cm⁻¹ is damped by Grimme's formula. Only one conformer counts, so entropies and free energies of floppy molecules are rough. All the methods share these terms, and the spin–orbit shift.", "charges_and_bond_orders": "Intrinsic charges and spin populations come from the DFT code's own form of intrinsic atomic orbitals, and bond orders are Wiberg–Mayer indices in similar orbitals.", "spin_orbit_coupling": "Its shift is that of self-consistent two-component PBE0, in a triple-zeta basis with spin–orbit core potentials on heavy atoms. A light degenerate radical has its first-order lowering instead, and a free F, Cl or Br atom has its hydride's shift plus that lowering (an atom's from the DFT code's built-in PBE atom)."}, "check_against_measurements": "This reaction counts as unchecked, as the check had too few cases like it. On 30 measured transition metals' bond enthalpies (nearly all to F, Cl or methyl, and none of them to Zr or Hf), ωB97M-V is off by a mean of 18 kJ/mol (4.8%), and passes the marks that were set beforehand.", "check_of_the_search": "Of 139 random reactions that were searched again, with 2.5 times the effort and other random starts, 0 of 263 species and 2 of 32 saddles came out over 4 kJ/mol lower. The largest fall in a barrier was 41 kJ/mol (13%). The reaction enthalpies moved by a mean of 0.1 kJ/mol (0.04%). That leaves out 1 whose repeat hadn't ended.", "products_less_reactants": {"enthalpy_at_298_K_kJ_per_mol": {"ωB97M-V": 347.4, "PBE0-D3(BJ)": 331.1, "r²SCAN-D4": 345.8, "ωB97M(2)": 373.7}, "agreement": "The 4 values agree on its sign. They span 43 kJ/mol, or 12% of ωB97M-V's.", "its_parts_kJ_per_mol": {"ωB97M-V electronic energy": 359.7, "spin–orbit shift": 0.2, "PBE0-D3(BJ) zero-point energy": -15.7, "heating to 298 K": 3.2}, "PBE0-D3(BJ)_entropy_at_298_K_J_per_mol_K": 249, "ωB97M-V_Gibbs_energy_at_1_bar_kJ_per_mol": {"298 K": 273, "500 K": 221, "700 K": 170}, "D3(BJ)_dispersion's_part_of_PBE0's_value_kJ_per_mol": 45.1}, "the_broken_bond_in_PBE0-D3(BJ)": {"ligand": "thd", "binds": "by 2 of its 2 possible donor atoms", "distances_Å": {"Ru–O": [1.986, 2.009]}, "sum_of_those_bonds'_orders": 0.9, "ligand's_intrinsic_charge_e": -0.42, "ligand's_Bader_charge_e": -0.57, "electronic_energy_to_part_the_unrelaxed_fragments_kJ_per_mol": 506, "their_relaxation_afterwards_kJ_per_mol": {"the rest": -113, "the ligand": -49}}, "ceilings_on_the_rate": {"method": "A rough ceiling, as no path was searched: the equilibrium constant, times the rate at which the two products would rejoin if every collision of hard spheres 5 Å across did so, and at most kT/h. A barrier to rejoining, a change of spin or the need to line up makes the real rate lower, perhaps by powers of ten. It's the forward rate alone, in the high-pressure limit, so a small molecule at a reactor's pressure can be far slower, and a surface far faster. The rates aren't checked against measurements, and an error of 10 kJ/mol changes one 8-fold at 300 °C. The methods share their entropies, whose error can be tenfold too, and isn't in the spread.", "200 °C": {"log10_of_the_rate_per_s": {"ωB97M-V": -15.7, "PBE0-D3(BJ)": -13.9, "r²SCAN-D4": -15.5, "ωB97M(2)": -18.6}, "spread_across_methods_in_powers_of_ten": 4.7, "in_ωB97M-V": {"set_by": "the products' parting", "ΔH_kJ_per_mol": 347, "log10_of_the_prefactor_of_exp(−ΔH/RT)_per_s": 22.6}}, "300 °C": {"log10_of_the_rate_per_s": {"ωB97M-V": -9.0, "PBE0-D3(BJ)": -7.5, "r²SCAN-D4": -8.8, "ωB97M(2)": -11.4}, "spread_across_methods_in_powers_of_ten": 3.9, "in_ωB97M-V": {"set_by": "the products' parting", "ΔH_kJ_per_mol": 346, "log10_of_the_prefactor_of_exp(−ΔH/RT)_per_s": 22.6}}, "400 °C": {"log10_of_the_rate_per_s": {"ωB97M-V": -4.3, "PBE0-D3(BJ)": -3.0, "r²SCAN-D4": -4.2, "ωB97M(2)": -6.3}, "spread_across_methods_in_powers_of_ten": 3.3, "in_ωB97M-V": {"set_by": "the products' parting", "ΔH_kJ_per_mol": 345, "log10_of_the_prefactor_of_exp(−ΔH/RT)_per_s": 22.5}}}, "species": [{"species": "Ru(thd)3", "name": "tris(2,2,6,6-tetramethyl-3,5-heptanedionato)ruthenium", "formula": "C33H57O6Ru", "spin": "doublet", "⟨S²⟩_in_ωB97M-V": 0.754, "spins_tried": ["doublet", "quartet", "sextet"], "starts_relaxed": {"by the learned potential": 78, "by DFT, until clearly higher": 6}, "in_PBE0-D3(BJ)": {"bonds_to_the_centre": [{"ligand": "thd", "count": 2, "binds": "by 2 of its 2 possible donor atoms", "distances_Å": {"Ru–O": [1.986, 2.009]}, "sum_of_those_bonds'_orders": 0.9, "ligand's_intrinsic_charge_e": -0.42}, {"ligand": "thd", "count": 1, "binds": "by 2 of its 2 possible donor atoms", "distances_Å": {"Ru–O": [1.988, 1.989]}, "sum_of_those_bonds'_orders": 0.92, "ligand's_intrinsic_charge_e": -0.43}], "angles_degrees": {"O–Ru–O": [87, 89, 91, 92, 94, 177, 179]}, "centre's_charge_e": {"intrinsic": 1.27, "Bader": 1.72}, "centre's_intrinsic_spin_population": 0.86, "dipole_moment_D": 0.76, "highest_filled_level_eV": -5.41, "orbital_gap_eV": 3.18, "zero_point_energy_kJ_per_mol": 2231.3, "entropy_at_298_K_J_per_mol_K": 1087, "strongest_harmonic_infrared_bands_[cm⁻¹,km/mol]": [[1463, 296], [1564, 1172], [1612, 1047], [3047, 458], [3121, 473]], "atoms_Å": "Ru 0.000 0.000 0.000; C 3.423 4.176 -0.733; C 2.171 3.662 -0.035; C 2.424 3.599 1.474; C 1.006 4.615 -0.319; C 1.751 2.265 -0.481; O 0.680 1.864 0.083; C 2.487 1.546 -1.415; C 2.129 0.303 -1.962; C 2.970 -0.353 -3.055; C 2.053 -0.654 -4.243; C 4.140 0.500 -3.524; C 3.501 -1.667 -2.472; O 1.116 -0.369 -1.629; H 3.655 5.177 -0.363; H 3.284 4.246 -1.814; H 4.289 3.542 -0.534; H 3.262 2.936 1.701; H 2.665 4.595 1.852; H 1.543 3.228 1.997; H 1.253 5.617 0.039; H 0.101 4.275 0.182; H 0.803 4.675 -1.390; H 3.371 2.015 -1.807; H 1.662 0.269 -4.678; H 2.612 -1.184 -5.016; H 1.210 -1.270 -3.933; H 3.807 1.452 -3.942; H 4.682 -0.034 -4.308; H 4.846 0.703 -2.717; H 4.079 -2.203 -3.228; H 2.678 -2.300 -2.141; H 4.153 -1.479 -1.615; C -3.593 -4.087 -0.243; C -2.168 -3.663 0.082; C -1.915 -3.846 1.582; C -1.187 -4.531 -0.711; C -1.871 -2.203 -0.250; O -0.668 -1.870 0.003; C -2.844 -1.366 -0.785; C -2.640 -0.047 -1.222; C -3.763 0.750 -1.883; C -3.259 1.243 -3.241; C -5.047 -0.044 -2.079; C -4.043 1.951 -0.973; O -1.555 0.587 -1.128; H -3.725 -5.137 0.023; H -4.328 -3.509 0.321; H -3.814 -3.984 -1.307; H -2.052 -4.895 1.855; H -0.901 -3.544 1.843; H -2.614 -3.247 2.170; H -0.158 -4.255 -0.484; H -1.335 -5.583 -0.456; H -1.344 -4.416 -1.785; H -3.819 -1.788 -0.944; H -2.343 1.821 -3.126; H -4.017 1.874 -3.710; H -3.053 0.404 -3.910; H -5.467 -0.380 -1.129; H -4.892 -0.915 -2.718; H -5.792 0.593 -2.561; H -4.396 1.624 0.008; H -4.813 2.584 -1.419; H -3.139 2.543 -0.829; C 3.987 -0.194 2.463; C 2.881 -1.145 2.930; C 3.124 -2.539 2.344; C 2.899 -1.228 4.450; C 1.562 -0.631 2.355; O 1.556 -0.590 1.088; C 0.504 -0.255 3.188; C -0.748 0.221 2.789; C -1.814 0.608 3.813; C -1.365 0.448 5.258; C -2.185 2.071 3.557; C -3.036 -0.281 3.562; O -1.131 0.378 1.591; H 3.848 0.803 2.888; H 3.987 -0.106 1.377; H 4.960 -0.569 2.787; H 4.086 -2.924 2.691; H 2.345 -3.236 2.659; H 3.130 -2.503 1.256; H 2.133 -1.908 4.828; H 2.754 -0.250 4.913; H 3.869 -1.607 4.778; H 0.671 -0.340 4.247; H -0.503 1.077 5.487; H -1.112 -0.588 5.494; H -2.179 0.748 5.922; H -1.327 2.726 3.724; H -2.524 2.209 2.531; H -2.984 2.376 4.237; H -3.854 0.017 4.222; H -2.803 -1.329 3.763; H -3.369 -0.196 2.528"}}, {"species": "Ru(thd)2", "name": "bis(2,2,6,6-tetramethyl-3,5-heptanedionato)ruthenium", "formula": "C22H38O4Ru", "spin": "triplet", "⟨S²⟩_in_ωB97M-V": 2.009, "spins_tried": ["singlet", "triplet", "quintet"], "electronic_energies_of_other_low_spins_over_this_one_kJ_per_mol": {"singlet": {"ωB97M-V": 53.3, "PBE0-D3(BJ)": 67.2, "r²SCAN-D4": 78.6, "ωB97M(2)": 46.9}}, "starts_relaxed": {"by the learned potential": 130, "by DFT, until clearly higher": 7}, "in_PBE0-D3(BJ)": {"bonds_to_the_centre": [{"ligand": "thd", "count": 2, "binds": "by 2 of its 2 possible donor atoms", "distances_Å": {"Ru–O": [1.976, 1.976]}, "sum_of_those_bonds'_orders": 0.95, "ligand's_intrinsic_charge_e": -0.48}], "angles_degrees": {"O–Ru–O": [90, 180]}, "centre's_charge_e": {"intrinsic": 0.95, "Bader": 1.26}, "centre's_intrinsic_spin_population": 1.9, "dipole_moment_D": 0.03, "highest_filled_level_eV": -5.08, "orbital_gap_eV": 3.28, "zero_point_energy_kJ_per_mol": 1484.7, "entropy_at_298_K_J_per_mol_K": 814, "strongest_harmonic_infrared_bands_[cm⁻¹,km/mol]": [[1452, 285], [1570, 898], [1586, 594], [3047, 310], [3123, 405]], "atoms_Å": "Ru 0.000 0.000 0.000; C -3.427 0.746 -3.080; C -3.835 -0.142 -1.901; C -4.547 0.710 -0.845; C -4.781 -1.229 -2.392; C -2.559 -0.686 -1.269; O -1.763 0.221 -0.866; C -2.319 -2.056 -1.157; C -1.179 -2.625 -0.589; C -0.993 -4.136 -0.499; C 0.296 -4.490 -1.246; C -2.152 -4.926 -1.090; C -0.838 -4.494 0.982; O -0.208 -1.962 -0.103; H -2.755 1.538 -2.751; H -4.314 1.201 -3.525; H -2.920 0.163 -3.852; H -5.441 1.165 -1.277; H -4.854 0.100 0.008; H -3.891 1.501 -0.482; H -4.319 -1.852 -3.161; H -5.117 -1.874 -1.578; H -5.665 -0.764 -2.832; H -3.072 -2.725 -1.535; H 0.211 -4.248 -2.308; H 0.494 -5.560 -1.156; H 1.143 -3.941 -0.836; H -1.947 -5.994 -0.990; H -2.289 -4.714 -2.152; H -3.091 -4.721 -0.571; H -0.008 -3.946 1.427; H -0.646 -5.565 1.086; H -1.746 -4.256 1.540; C 0.799 4.489 -1.001; C 1.005 4.136 0.474; C 2.185 4.927 1.021; C -0.257 4.496 1.265; C 1.190 2.626 0.567; O 0.209 1.963 0.099; C 2.337 2.057 1.121; C 2.571 0.687 1.244; C 3.853 0.142 1.865; C 3.455 -0.714 3.070; C 4.819 1.229 2.315; C 4.537 -0.741 0.816; O 1.765 -0.220 0.862; H -0.047 3.940 -1.414; H 0.606 5.559 -1.103; H 1.687 4.246 -1.590; H 3.106 4.712 0.475; H 1.982 5.994 0.918; H 2.355 4.724 2.081; H -0.136 4.259 2.325; H -0.456 5.566 1.177; H -1.118 3.947 0.887; H 3.098 2.725 1.483; H 4.345 -1.169 3.511; H 2.968 -0.108 3.838; H 2.768 -1.505 2.772; H 4.379 1.872 3.080; H 5.144 1.855 1.481; H 5.708 0.764 2.745; H 5.433 -1.196 1.243; H 3.867 -1.533 0.483; H 4.835 -0.154 -0.055"}}, {"species": "thd", "name": "the neutral radical of the 2,2,6,6-tetramethyl-3,5-heptanedionato ligand", "formula": "C11H19O2", "smiles": "CC(C)(C)C(=O)C=C([O])C(C)(C)C", "spin": "doublet", "⟨S²⟩_in_ωB97M-V": 0.768}], "run_times": ["search over shapes, conformers and spins, with the learned potential OrbMol-v2, 3 runs (32 to 97 atoms): 176 to 4,299 s each on 4 vCPUs (AMD EPYC).", "PBE0-D3(BJ) relaxations and vibrations, in the DFT code, 2 runs (65 to 97 atoms): 514 to 576 s each on one H200.", "single points in four functionals, with PBE0's charges and bond orders, in the DFT code, 3 runs (65 to 97 atoms): 97 to 189 s each on one H200.", "PBE0-D3(BJ) relaxations and vibrations, in the DFT code (32 atoms): 229 s on 16 vCPUs (AMD EPYC).", "single points in four functionals, with PBE0's charges and bond orders, in the DFT code (32 atoms): 104 s on 16 vCPUs (AMD EPYC).", "PBE0 single points without and with spin–orbit coupling, in the DFT code, 2 runs (65 to 97 atoms): 629 to 855 s each on 32 vCPUs (AMD EPYC).", "PBE0 single points without and with spin–orbit coupling, in the DFT code (32 atoms): 446 s on 8 vCPUs (AMD EPYC).", "PBE0-D3(BJ) single points of the two unrelaxed fragments, in the DFT code (65 atoms): 79 s on 32 vCPUs (AMD EPYC)."]}